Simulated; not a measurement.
{"what": "The least recoil energy that knocks Br off a surface, as in sputtering and in the ion step of plasma atomic layer etching", "surface": "bare Al(110), then modified (added Br: 16 in the cell, or 17.8 per nm²)", "kick": "It's given to the Br atom, along the outward normal.", "series": "Other records change the material, its ending, the modifier, its coverage, the kicked atoms or the angle.", "method": "Born–Oppenheimer molecular dynamics in plane-wave PAW DFT, with r²SCAN in VASP, a cutoff of 400 eV and no dipole correction. It has a shifted 2×2 mesh, Gaussian smearing of 0.2 eV, whose free energy it follows, and the PAW files Al and Br.", "search": "The kicked atoms are given one common velocity, and the rest start still, at 0 K. Velocity Verlet moves them on VASP's forces, with no thermostat and a time step that keeps each move under about 0.1 Å. As bonds stretch, the electrons are solved again from spin-polarised starts, and a lower state is taken. A trial near the threshold then goes back to about where that state became the lower. The energy that it still gains is added to the outward motion of the kicked atoms and their ligands. A trial ends once the leading atom has turned back, or has come clear, with whatever it carries, by 2.5 Å more than the covalent radii's sum and at least 4 Å, or by 0.8 Å less once it's over the whole slab and pulled by under 0.2 eV/Å. One that does neither in 1.6 ps or 700 steps, or that nears the slab's next image, counts as not leaving. One that is clear counts as leaving if it has energy to spare. That is its kinetic energy along the normal, less the binding that remains and the numerical drift of the total energy, of which a hot molecule, or one with atoms that weren't kicked, is charged only its rise's share. The binding comes from the slab and the fragment calculated apart, each neutral and as it stands. Kicks are tried until one that takes it off and one that doesn't lie within 6%. That assumes that a stronger kick never does less, which can fail where the atom runs into others or can take them with it. Where that seemed likely, a weaker kick was tried too.", "limits": "This is one site and one direction, and counts only the first flight. What leaves is taken to be neutral, and the electrons stay in their lowest state that was found. Their total spin is free to change, which a real flight may be too quick for, and would then cost more. There are no vibrations, which would spread the threshold, and no spin–orbit coupling, which would lower it for a heavy open-shell atom. It isn't the ion energy at which sputtering begins, since an ion passes on only part of its energy, and that has to be turned outwards.", "check_against_measurements": "Three thresholds in r²SCAN were checked against electron-beam damage. A threshold's largest part is the energy to free an atom, which was checked by 24 elements' cohesive energies, without zero-point or spin–orbit terms. In r²SCAN those are a mean of 0.36 eV (6%) off, and the differences between elements 0.51 eV (25%), of which 94% have the right sign. The three thresholds meet the marks that were set beforehand, but those differences miss theirs, of 20%, so a comparison between elemental solids is rough. Its bonds to other elements weren't checked.", "slab": "Al₆₄Br₁₆, over 90 Å². The slab was cut from the bulk crystal, with 8 atomic layers. The lowest 3 are held at the bulk's places. The modified layer is the lowest, in r²SCAN+rVV10 in our DFT code, of those that learned potentials proposed after 16,675 trial structures. A plasma leaves a layer that is less ordered, and often thicker. Its lattice is r²SCAN+rVV10's, from our DFT code. Its free atoms were relaxed in r²SCAN in VASP, to a largest force of 0.04 eV/Å.", "threshold_in_r²SCAN": {"no_threshold": "A kick of 4.486 eV lifted a chain or cluster that spans the cell. Every cell is kicked alike, so a lone recoil wouldn't do that, and this cell is too small to give its threshold."}, "the_kicked_atoms": {"about": "In r²SCAN, before the kick. Bonds are judged by distance, up to 1.25 times the covalent radii's sum, but none is counted between a compound's cations, and only one for an H on a non-metal. Bader's charges scatter by about 0.1 e between like atoms.", "kicked_mass_Da": 79.9, "depth_of_the_Br_under_the_highest_atom_Å": 0.0, "bonds_to_the_rest_Å": {"Br–Al": [2.27]}, "Bader_charges_e": {"the_kicked_Br": -0.73, "mean_of_the_atoms_that_hold_it": {"Al": 2.27}}}, "frozen_removal_energy": {"about": "The energy to take the kicked atoms far away with every atom frozen, theirs and the slab's, as single points on the r²SCAN structure. The slab and the free atoms are each neutral, and each the lowest that a few starting spins led to. The other methods start from r²SCAN's electronic states, and only rVV10 has long-range dispersion. Nothing relaxes, so it's more than a desorption energy.", "eV": {"r²SCAN": 3.88, "r²SCAN+rVV10": 4.04, "PBEsol": 3.97, "RPBE": 3.28}, "the_methods": "agree that it costs energy", "spread_eV": 0.76, "spread_%_of_r²SCAN's": 19.7, "moments_in_r²SCAN_μB": {"free Br": 1, "the slab that is left": 0.8}, "note": "The slab that is left has 0.8 μB in PBEsol and 0.8 μB in RPBE."}, "trials_in_r²SCAN": [{"kick_eV": 3.711, "outcome": "Br₉Al₃ hadn't come clear when the time ran out, though any bonds to the slab were stretched far or broken", "after_fs": 1600, "steps_calculated": 416, "highest_rise_Å": 7.15, "gained_by_changes_of_spin_state_eV": 0.04, "drift_of_the_total_energy_%_of_the_kick": -0.9}, {"kick_eV": 4.486, "outcome": "the Br lifted a chain or cluster that spans the cell", "after_fs": 1408, "steps_calculated": 373, "highest_rise_Å": 4.67, "gained_by_changes_of_spin_state_eV": 0.02, "drift_of_the_total_energy_%_of_the_kick": -3.0}, {"kick_eV": 5.424, "outcome": "BrAl leaves", "after_fs": 334, "steps_calculated": 106, "highest_rise_Å": 5.41, "kinetic_energy_along_the_normal_eV": 0.77, "binding_that_remains_eV": 0.19, "spare_eV": 0.56, "gained_by_changes_of_spin_state_eV": 0.02, "drift_of_the_total_energy_%_of_the_kick": 0.7}, {"kick_eV": 5.726, "outcome": "BrAl leaves", "after_fs": 317, "steps_calculated": 96, "highest_rise_Å": 5.53, "kinetic_energy_along_the_normal_eV": 0.91, "binding_that_remains_eV": 0.29, "spare_eV": 0.61, "gained_by_changes_of_spin_state_eV": 0.02, "drift_of_the_total_energy_%_of_the_kick": 0.3}], "the_slowest_flight_that_left": {"about": "In r²SCAN, after the kick of 5.424 eV. The rise, the kinetic energy and the pull are along the normal, for the centre of mass of the kicked atoms with any ligands that hung on them, less any that have broken away. Their moment is that within the PAW spheres, which hold only part of it.", "columns": ["fs", "rise_Å", "kinetic_energy_eV", "the_cell's_potential_energy_eV", "pull_back_eV_per_Å", "moment_μB"], "rows": [[15.4, 0.54, 4.8, 0.57, 1.85, 0.0], [32.02, 1.08, 3.72, 1.35, 2.12, 0.0], [47.72, 1.52, 2.78, 2.02, 2.17, 0.0], [69.84, 2.03, 1.72, 2.7, 1.99, 0.05], [99.27, 2.52, 0.72, 2.73, 2.04, 0.14], [141.59, 3.04, 1.47, 2.55, -3.06, 0.07], [168.86, 3.57, 1.23, 3.07, 1.78, 0.1], [200.03, 4.0, 0.49, 3.19, 1.67, 0.12], [261.52, 4.54, 1.07, 2.37, -1.56, 0.0], [292.68, 5.03, 0.71, 2.86, 1.51, 0.0]], "hardest_pull_eV_per_Å": 2.17, "at_a_rise_of_Å": 1.52, "as_BrAl_comes_clear": {"angle_from_the_normal_deg": 30, "kinetic_energy_of_its_sideways_motion_eV": 0.26, "kinetic_energy_of_its_rotation_and_vibration_eV": 0.57, "kinetic_energy_of_the_slab_eV": 1.13, "largest_move_of_an_atom_of_the_slab_Å": 1.14}}, "tests_of_the_method": {"The frozen removal energy in r²SCAN on a shifted 3×4 mesh": {"eV": 3.87, "difference_eV": -0.01, "difference_%": -0.2}}, "structure": {"about": "In Å, with atoms counted from 0.", "cell": [[11.281, 0.0, 0.0], [0.0, 7.977, 0.0], [0.0, 0.0, 29.5]], "symbols": ["Al", "Al", "Al", "Al", "Al", "Al", "Al", "Al", "Al", "Al", "Al", "Al", "Al", "Al", "Al", "Al", "Al", "Al", "Al", "Al", "Al", "Al", "Al", "Al", "Al", "Al", "Al", "Al", "Al", "Al", "Al", "Al", "Al", "Al", "Al", "Al", "Al", "Al", "Al", "Al", "Al", "Al", "Al", "Al", "Br", "Br", "Br", "Br", "Br", "Br", "Br", "Br", "Al", "Al", "Al", "Al", "Al", "Al", "Al", "Al", "Al", "Al", "Al", "Al", "Al", "Al", "Al", "Al", "Al", "Al", "Al", "Al", "Br", "Br", "Br", "Br", "Br", "Br", "Br", "Br"], "positions": [[1.41, 1.994, 2.0], [1.41, 5.983, 2.0], [4.23, 1.994, 2.0], [4.23, 5.983, 2.0], [7.051, 1.994, 2.0], [7.051, 5.983, 2.0], [9.871, 1.994, 2.0], [9.871, 5.983, 2.0], [2.82, 3.988, 3.41], [2.82, 0.0, 3.41], [5.64, 3.988, 3.41], [5.64, 0.0, 3.41], [8.461, 3.988, 3.41], [8.461, 0.0, 3.41], [0.0, 3.988, 3.41], [0.0, 0.0, 3.41], [4.23, 5.983, 4.82], [4.23, 1.994, 4.82], [7.051, 5.983, 4.82], [7.051, 1.994, 4.82], [9.871, 5.983, 4.82], [9.871, 1.994, 4.82], [1.41, 5.983, 4.82], [1.41, 1.994, 4.82], [5.645, -0.014, 6.261], [8.457, -0.005, 6.264], [-0.001, 0.001, 6.267], [2.811, -0.007, 6.267], [7.052, 1.991, 7.71], [9.864, 1.993, 7.702], [1.4, 1.996, 7.74], [4.235, 1.997, 7.697], [8.453, 3.99, 9.139], [0.011, 3.988, 9.137], [2.858, 3.973, 9.243], [5.6, 4.007, 9.213], [9.883, 5.984, 10.6], [1.382, 5.996, 10.588], [4.248, 5.965, 10.654], [7.1, 5.942, 10.617], [-0.092, -0.006, 11.943], [-0.095, 0.827, 16.028], [5.963, 1.655, 15.384], [8.451, 0.027, 11.924], [7.11, 1.607, 17.314], [3.946, 5.653, 13.313], [4.088, 3.191, 15.872], [1.429, 1.648, 17.448], [-1.122, -0.816, 17.337], [6.76, -0.092, 13.76], [-1.705, 1.784, 14.74], [1.049, -0.277, 14.189], [5.648, 3.999, 6.256], [8.457, 3.99, 6.268], [0.001, 3.987, 6.265], [2.813, 3.996, 6.268], [7.057, 5.978, 7.753], [9.876, 5.981, 7.692], [1.411, 5.983, 7.751], [4.228, 5.975, 7.738], [8.445, 7.965, 9.129], [-0.003, 7.982, 9.135], [2.861, 7.967, 9.212], [5.609, 7.934, 9.221], [9.856, 10.01, 10.67], [1.359, 9.963, 10.599], [4.315, 9.961, 10.51], [7.091, 9.983, 10.493], [-0.012, 4.015, 11.971], [-0.28, 5.106, 16.075], [4.362, 5.624, 15.756], [8.51, 4.014, 12.027], [6.324, 5.603, 16.91], [3.568, 9.718, 12.695], [4.106, 8.053, 15.885], [6.707, 3.42, 13.72], [0.997, 3.881, 14.24], [9.328, 5.603, 14.456], [-1.233, 3.82, 17.682], [2.063, 5.626, 16.998]], "held_atoms": [0, 1, 2, 3, 4, 5, 6, 7, 8, 9, 10, 11, 12, 13, 14, 15, 16, 17, 18, 19, 20, 21, 22, 23], "kicked_atoms": [78], "direction_of_the_kick": [0, 0, 1], "moves_of_over_0.2_Å_by_the_end_of_the_trial_at_5.424_eV": {"Al 37": [-0.09, 0.19, -0.02], "Al 38": [0.01, 0.02, -0.26], "Al 40": [0.06, -0.04, 0.4], "Al 41": [-0.41, -0.22, 0.51], "Al 42": [-0.17, -0.01, 0.13], "Al 43": [-0.12, -0.03, 0.23], "Br 44": [-0.36, 0.22, 0.21], "Br 45": [0.09, 0.21, -0.62], "Br 46": [-0.08, 0.29, -0.09], "Br 47": [-0.45, 0.26, 0.24], "Br 48": [-0.22, -0.14, 0.63], "Br 49": [0.04, -0.17, 0.28], "Br 50": [-0.19, -0.2, 0.2], "Br 51": [-0.35, -0.38, 0.56], "Al 69": [0.05, -0.68, 4.94], "Al 70": [0.0, 0.0, 1.14], "Al 71": [-0.04, 0.02, 0.2], "Br 72": [0.26, 0.0, 0.5], "Br 73": [0.05, -0.51, -0.1], "Br 75": [-0.16, -0.27, -0.24], "Br 76": [0.11, -0.28, -0.59], "Br 77": [-0.13, -0.26, 0.01], "Br 78": [1.42, 2.09, 5.41], "Br 79": [0.2, 0.11, 0.79]}}, "run_times": ["r²SCAN relaxation in VASP (80 atoms): 2,126 s on 32 vCPUs (AMD EPYC).", "single point in VASP (r²SCAN), 6 runs (78 to 80 atoms): 156 to 1,123 s each on 32 vCPUs (AMD EPYC, Intel Xeon).", "single points of a free atom or molecule in VASP, in several spin states (r²SCAN), 3 runs (1 to 2 atoms): 46 to 69 s each on 16 vCPUs (AMD EPYC).", "a leg of a r²SCAN trajectory in VASP, 9 runs (80 atoms): 2,390 to 9,091 s each on 32 vCPUs (AMD EPYC, Intel Xeon).", "single points in VASP (r²SCAN, r²SCAN+rVV10, PBEsol, RPBE), 2 runs (79 to 80 atoms): 359 to 807 s each on 32 vCPUs (AMD EPYC, Intel Xeon).", "single points of a free atom or molecule in VASP, in several spin states (r²SCAN, r²SCAN+rVV10, PBEsol, RPBE) (1 atoms): 83 s on 16 vCPUs (AMD EPYC).", "r²SCAN single point in VASP, with Bader's charges by critic2 (80 atoms): 272 s on 32 vCPUs (AMD EPYC)."]}